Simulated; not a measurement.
{"formula": "Ce2AgP2N", "space_group": "C2/m", "property": "magnetic ground state among collinear orders", "method": {"name": "r²SCAN", "program": "dft", "known_error": "On compounds of Ce, Yb and the actinides in our tests, it told rightly whether a magnet has a net moment or is an antiferromagnet in 29 of 41, and gave moments to 30 of 43 that have no magnetic order. Its competing phases and elements may have used any of our builds. Put on one zero, their energies agreed within 0.13 meV per atom in nine of ten, but about one magnetic run in fifty ended in another state."}, "notes": ["The moments are spins alone, and a site's is that within a sphere whose radius is about 0.4 of its atom's shortest bond.", "A label such as Ce1 counts that element's sites, in the structure's order.", "The polarisation is averaged over about 0.1 eV.", "r²SCAN leaves the 4f electron of trivalent Ce at the Fermi level, which can make an insulator a metal. A partly filled 4f shell has several states in r²SCAN, and a calculation can end in one that is up to 0.1 eV per atom above the lowest.", "r²SCAN can give a metal moments that are too large, or that the real one lacks, and can choose the wrong order.", "The moment on Ce is the spin alone, without the orbital moment, which opposes the spin and is usually larger."], "caution": "Some of these results are doubtful; see the notes after them.", "structure": {"cell": {"a": 14.972, "b": 4.255, "c": 9.931, "beta": 130.61}, "sites": [["Ce", "4i", 0.1412, 0, 0.3221], ["Ce", "4i", 0.1742, 0, 0.7293], ["Ag", "4i", 0.4157, 0, 0.1242], ["P", "4i", 0.1537, 0, 0.036], ["P", "4i", 0.4509, 0, 0.5468], ["N", "4i", 0.2758, 0, 0.6268]], "relaxed_in": "r²SCAN", "starting_structure": "a calculated one, made by putting other elements into a structure from the Materials Project or the Crystallography Open Database and relaxing it with the learned potential PET-OMat"}, "values": {"magnetic_order": "ferrimagnetic", "kind_of_order_is_decided_in_this_method": false, "net_moment_μB_per_formula_unit": 0.26, "magnetisation_T": 0.025, "site_moments_μB": {"Ce1": [0.55, 0.02], "Ce2": [0.67, -0.71], "N": [0.0, -0.04]}, "spin_polarisation_at_fermi_level_percent": 37, "list_of_orders": [{"order": "spins opposed in all of the Ce1–Ce1 pairs at 3.56 Å, all of the Ce1–Ce2 pairs at 3.79 Å, none of the Ce2–Ce2 pairs at 4.16 Å and all at 4.74 Å", "energy_meV_per_magnetic_atom": -1.4}, {"order": "parallel spins", "energy_meV_per_magnetic_atom": 0}, {"order": "the ground state's order (spins opposed in none of the Ce1–Ce1 pairs at 3.56 Å, half of the Ce1–Ce2 pairs at 3.79 Å, none of the Ce2–Ce2 pairs at 4.16 Å and half at 4.74 Å)", "energy_meV_per_magnetic_atom": 0.8}]}, "ground_state": {"method": "r²SCAN", "program": "dft", "energy_above_hull_meV_per_atom": 116}, "notes_on_the_results": {"notes": ["By their coarse meshes of k-points, the list's energies can be several meV off.", "The magnetic order is undecided, since the lowest states are too close to rank with confidence. One of them has a net moment of 1.0 μB per formula unit, and the values are for another. Spins are parallel out to 3.74 Å, and opposed in half of the Ce1–Ce2 pairs at 3.78 Å and in none of the Ce2–Ce2 pairs at 4.13 Å.", "This is the lowest state found from 11 collinear starts. The list's distances and energies, per magnetic atom, are from rougher runs with fewer k-points, on the structure relaxed from parallel spins. With the two compared states relaxed and with the full k-points, this state lies 2.0 meV per magnetic atom below parallel spins. The order that is lowest in the list ends 4.0 meV per magnetic atom above this one. The list leaves out further states, from +1.0 up. The atoms that count as magnetic here are 3/4 of the Ce.", "In its magnetic order, a distortion shifts atoms by up to 0.05 Å, which is averaged out in the structure that is given. Before that averaging, half of Ce1 has 3 N (1 at 2.33 and 2 at 2.39 Å) and half has 3 N (1 at 2.27, 1 at 2.30 and 1 at 2.31 Å).", "The minority spin has a gap of 0.11 eV, with the Fermi level within 0.05 eV of its lower edge."]}}